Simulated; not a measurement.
{"formula": "Y4PtTe2S", "space_group": "P2/m", "property": "plasma frequency and Fermi velocity", "method": {"name": "r²SCAN+rVV10", "program": "The DFT code and BoltzTraP2 26.3.1", "known_error": "In our tests on 28 metals, its plasma frequencies missed the measured ones by 13% in the median and were mostly too high, most of all in the magnets Fe and FeSn, at 1.7 and 2.6 times the measured."}, "notes": ["BoltzTraP2 interpolated the bands from 2006 irreducible k-points. The sums over the Fermi surface are at 300 K, without spin–orbit coupling. The plasma frequency is Drude's, unscreened. All electrons are taken to have one mean free path λ, which isn't calculated. Correlations that make electrons heavier are left out."], "structure": {"cell": {"a": 7.281, "b": 4.082, "c": 7.428, "beta": 108.88}, "sites": [["Y", "2m", 0.2611, 0, 0.7838], ["Y", "2n", 0.2269, 0.5, 0.2095], ["Pt", "1a", 0, 0, 0], ["Te", "1f", 0, 0.5, 0.5], ["Te", "1g", 0.5, 0, 0.5], ["S", "1e", 0.5, 0.5, 0]], "relaxed_in": "r²SCAN+rVV10", "starting_structure": "a calculated one from the Alexandria database"}, "values": {"plasma_frequency_eV": 2.43, "rms_fermi_velocity_1e5_m_per_s": 3.45, "resistivity_times_mean_free_path_1e-16_ohm_m2": 30.8, "lowest_plasma_frequency_eV": 2.04, "highest_plasma_frequency_eV": 2.71, "resistivity_times_mean_free_path_along_best_axis_1e-16_ohm_m2": 24.9, "resistivity_times_mean_free_path_along_worst_axis_1e-16_ohm_m2": 43.1}, "ground_state": {"method": "r²SCAN+rVV10", "program": "dft", "energy_above_hull_meV_per_atom": 40, "magnetic_order": "none"}, "notes_on_the_results": {"notes": ["The plasma frequency is 2.71 eV at 4° from [101], 2.50 along b and 2.04 at 5° from [10−1], with a root mean square of 2.43. On their own k-mesh, these sums have 0.50 states per eV and atom at the Fermi level.", "The resistivity times λ is 24.9 × 10⁻¹⁶ Ω m² along [101], 29.3 along b and 43.1 at 2° from [10−1], with a harmonic mean of 30.8."]}, "run_times": {"this_property": ["r²SCAN+rVV10 single point with band energies, 7 runs (8 atoms, 240 k-points): from 8 s (bands at 280 k-points) to 34 s (bands at 2,006 k-points) on 16 vCPUs, summing to 1.8 min.", "BoltzTraP2, band interpolation and Boltzmann transport, 4 runs (8 atoms, 4 bands): from 3 s (113 irreducible k-points) to 21 s (2,006 irreducible k-points) on 4 vCPUs (AMD EPYC), summing to 31 s.", "Together these used 31 vCPU-minutes."]}}